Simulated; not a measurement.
{"formula": "C6H13ClN2", "space_group": "Cmc2_1", "property": "band gap under pressure", "method": {"name": "r²SCAN+rVV10, from cells of slightly less and more volume with the shape and atoms relaxed, at 0 K", "program": "dft", "known_error": "In our tests of r²SCAN on nine mostly stiff crystals without moments, the gap's dE/d ln V was on average 1.0 eV from the measured one and its dE/dP 7 meV per GPa, though a soft crystal's error per GPa can be many times that."}, "notes": ["Its molecules, chains or layers are only weakly bound to one another, so the modulus, and any slope per GPa, is rough.", "The remaining notes are on the crystal's structure and ground state.", "In a crystal of molecules, the gap in r²SCAN+rVV10 was typically 35 to 45% narrower than by G₀W₀ in our tests."], "caution": "Some of these results are doubtful; see the notes after them.", "structure": {"cell": {"a": 7.064, "b": 10.1, "c": 9.806}, "sites": [["C", "4a", 0, 0.0377, 0], ["C", "4a", 0, 0.1675, 0.0832], ["C", "8b", 0.1682, 0.1409, 0.8168], ["C", "8b", 0.174, 0.2724, 0.897], ["H", "4a", 0, 0.3716, 0.0341], ["H", "8b", 0.1265, 0.0189, 0.5252], ["H", "8b", 0.1267, 0.1765, 0.1456], ["H", "8b", 0.172, 0.3591, 0.8307], ["H", "8b", 0.1627, 0.1607, 0.7075], ["H", "8b", 0.205, 0.2242, 0.4659], ["H", "8b", 0.2053, 0.4172, 0.3387], ["N", "4a", 0, 0.0634, 0.8527], ["N", "4a", 0, 0.2793, 0.9837], ["Cl", "4a", 0, 0.4392, 0.5964]], "relaxed_in": "r²SCAN+rVV10", "starting_structure": "a measured one from the Crystallography Open Database"}, "values": {"gap_slope_with_pressure_meV_per_GPa": -2.4, "gap_slope_with_log_volume_eV": 0.03, "least_direct_gap_slope_with_log_volume_eV": 0.0, "hydrostatic_bulk_modulus_GPa": 13.2}, "ground_state": {"method": "r²SCAN+rVV10", "program": "dft", "energy_above_hull_meV_per_atom": 156, "band_gap_eV": 5.15, "magnetic_order": "none"}, "notes_on_the_results": {"notes": ["With 2% less and more volume (steps of 0.02 in ln V), and the shape and atoms relaxed, the pressure changes by +0.29 and −0.24 GPa, which is a bulk modulus of 13.2 GPa. Each 1% of volume changes a by 0.43%, b by 0.08% and c by 0.49%.", "The r²SCAN+rVV10 gap changes by 0 meV when squeezed and by +1 meV when stretched, so dE/d ln V is 0.03 eV and dE/dP is −2.4 meV per GPa.", "The least direct gap changes by 0 meV when squeezed and by 0 meV when stretched, so its dE/d ln V is 0.00 eV and its dE/dP is −0.2 meV per GPa.", "A slope of under 1 eV in the volume is within the method's error, so even its sign is unsure.", "The remaining notes are on the crystal's structure and ground state.", "Its volume ends 8% smaller than in the measured structure from which it began. The calculation leaves out thermal and zero-point expansion."]}, "run_times": {"this_property": ["r²SCAN+rVV10 relaxation in a fixed cell, 6 runs (44 atoms, 108 k-points): from 10 s (1 step) to 29 s (6 steps) on 16 vCPUs, summing to 2.1 min.", "r²SCAN+rVV10 single point with band energies, 3 runs (44 atoms, 32 k-points): from 8 s (bands at 54 k-points) to 16 s (bands at 27 k-points) on 16 vCPUs, summing to 32 s.", "Together these used 42 vCPU-minutes."]}}